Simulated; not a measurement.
{"formula": "LaO(OH)", "space_group": "P2_1/m", "property": "Bader charges", "method": {"name": "r²SCAN, with Bader's analysis of the density", "program": "our DFT code", "known_error": "In our tests on over 100 crystals, our DFT code's and VASP's mean charges of an element differed by 0.01 e in the median, and by about 0.3 e at most, in perchlorates, where our DFT code's match a calculation with all the electrons."}, "notes": ["Sites are numbered by element in the order of the structure's list, and are given only where an element's atoms differ by 0.05 e or more.", "A Bader charge is not an oxidation state: in a salt it's usually smaller, and in an alloy it also counts how the atoms share the space.", "Our own script averages the atoms' charges, and gives any maximum of the density on a bond between two like atoms of a non-metal or metalloid to those atoms.", "The remaining notes are on the crystal's structure and ground state.", "The gap in r²SCAN is typically 20 to 30% too narrow, by our tests."], "structure": {"cell": {"a": 4.449, "b": 3.943, "c": 6.426, "beta": 107.35}, "sites": [["La", "2e", 0.1697, 0.25, 0.3072], ["O", "2e", 0.7403, 0.25, 0.4623], ["O", "2e", 0.7422, 0.25, 0.9399], ["H", "2e", 0.5218, 0.25, 0.9297]], "relaxed_in": "r²SCAN", "starting_structure": "a calculated one from the Materials Project"}, "values": {"mean_charges_e": {"La": 2.16, "O": -1.35, "H": 0.54}, "charges_of_unlike_sites_e": {"O1": -1.38, "O2": -1.32}, "mean_basin_volumes_Å3": {"La": 19.0, "O": 15.8, "H": 3.1}}, "ground_state": {"method": "r²SCAN", "program": "our DFT code", "energy_above_hull_meV_per_atom": 0, "magnetic_order": "none"}, "run_times": {"this_property": ["Our DFT code, r²SCAN single point with Bader charges (8 atoms, 350 k-points): 25 s on 4 vCPUs (Intel Xeon)."]}}